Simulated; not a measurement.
{"formula": "CaCr4O8", "space_group": "R-3m", "property": "Bader charges", "method": {"name": "r²SCAN+U (U = 1 eV on Cr), with Bader's analysis of the density", "program": "our DFT code", "known_error": "In our tests on over 100 crystals, our DFT code's and VASP's mean charges of an element differed by 0.01 e in the median, and by about 0.3 e at most, in perchlorates, where our DFT code's match a calculation with all the electrons."}, "notes": ["Sites are numbered by element in the order of the structure's list, and are given only where an element's atoms differ by 0.05 e or more.", "A Bader charge is not an oxidation state: in a salt it's usually smaller, and in an alloy it also counts how the atoms share the space.", "Our own script averages the atoms' charges, and gives any maximum of the density on a bond between two like atoms of a non-metal or metalloid to those atoms.", "Electrons between the atoms, as in an electride, count as an atom's unless the density has a maximum there.", "The remaining notes are on the crystal's structure and ground state.", "r²SCAN+U can choose the wrong magnetic order, or give one to a crystal that really has none."], "caution": "The crystal's structure or ground state is in some doubt; see the notes after the results.", "values": {"mean_charges_e": {"Ca": 1.66, "Cr": 1.94, "O": -1.18}, "charges_of_unlike_sites_e": {"O1": -1.09, "O2": -1.21}, "mean_basin_volumes_Å3": {"Ca": 13.1, "Cr": 7.2, "O": 14.5}}, "structure": {"cell": {"a": 5.809, "c": 16.529}, "sites": [["Ca", "3a", 0, 0, 0], ["Cr", "3b", 0, 0, 0.5], ["Cr", "9d", 0.5, 0, 0.5], ["O", "6c", 0, 0, 0.2229], ["O", "18h", 0.1645, 0.8355, 0.1052]], "relaxed_in": "r²SCAN+U (U = 1 eV on Cr)", "starting_structure": "a calculated one from the Alexandria database"}, "ground_state": {"method": "r²SCAN+U", "program": "our DFT code", "energy_above_hull_meV_per_atom": 108, "magnetic_order": "ferromagnetic", "kind_of_order_is_decided_in_this_method": false}, "notes_on_the_results": {"notes": ["The basins leave out 2% of the cell, where the density is under 0.001 electrons per bohr³.", "The remaining notes are on the crystal's structure and ground state.", "The magnetic order is undecided, since the lowest states are too close to rank with confidence.", "The crystal comes out as a metal with its U, which suits insulators: a U favours moments, and an order of charges or orbitals that would open a gap can be missed."]}, "run_times": {"this_property": ["Our DFT code, r²SCAN+U single point with Bader charges (13 atoms, 784 k-points, spin-polarised): 36 s on 16 vCPUs (Intel Xeon)."]}}